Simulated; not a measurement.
{"formula": "Mg4Pt2GaSi", "space_group": "P-6m2", "property": "plasma frequency and Fermi velocity", "method": {"name": "r²SCAN", "program": "The DFT code and BoltzTraP2 26.3.1", "known_error": "In our tests on 28 metals, its plasma frequencies missed the measured ones by 13% in the median and were mostly too high, most of all in the magnets Fe and FeSn, at 1.7 and 2.6 times the measured."}, "notes": ["BoltzTraP2 interpolated the bands from 135 irreducible k-points. The sums over the Fermi surface are at 300 K, without spin–orbit coupling. The plasma frequency is Drude's, unscreened. All electrons are taken to have one mean free path λ, which isn't calculated. Correlations that make electrons heavier are left out."], "structure": {"cell": {"a": 4.313, "c": 8.58}, "sites": [["Mg", "2g", 0, 0, 0.3313], ["Mg", "2h", "1/3", "2/3", 0.1626], ["Pt", "1a", 0, 0, 0], ["Pt", "1d", "1/3", "2/3", 0.5], ["Ga", "1e", "2/3", "1/3", 0], ["Si", "1f", "2/3", "1/3", 0.5]], "relaxed_in": "r²SCAN", "starting_structure": "a calculated one from the Open Quantum Materials Database"}, "values": {"plasma_frequency_eV": 4.93, "rms_fermi_velocity_1e5_m_per_s": 10.2, "resistivity_times_mean_free_path_1e-16_ohm_m2": 21.4, "lowest_plasma_frequency_eV": 1.13, "highest_plasma_frequency_eV": 5.98, "resistivity_times_mean_free_path_along_best_axis_1e-16_ohm_m2": 14.6, "resistivity_times_mean_free_path_along_worst_axis_1e-16_ohm_m2": 269}, "ground_state": {"method": "r²SCAN", "program": "dft", "energy_above_hull_meV_per_atom": 0, "magnetic_order": "none"}, "notes_on_the_results": {"notes": ["The plasma frequency is 5.98 eV in the ab plane and 1.13 along c, with a root mean square of 4.93. On their own k-mesh, these sums have 0.15 states per eV and atom at the Fermi level.", "The resistivity times λ is 14.6 × 10⁻¹⁶ Ω m² in the ab plane and 269 along c, with a harmonic mean of 21.4."]}, "run_times": {"this_property": ["r²SCAN single point with band energies, 2 runs (8 atoms, 405 k-points): 23 s (bands at 64 k-points) and 23 s (bands at 135 k-points) on 4 vCPUs (AMD EPYC).", "r²SCAN single point with band energies (8 atoms, 405 k-points, bands at 320 k-points): 16 s on 16 vCPUs (AMD EPYC).", "BoltzTraP2, band interpolation and Boltzmann transport, 2 runs (8 atoms, 5 bands): 9 s (64 irreducible k-points) and 9 s (135 irreducible k-points) on 4 vCPUs (Intel Xeon).", "Together these used 8.5 vCPU-minutes."]}}